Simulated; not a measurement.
{"formula": "ZnGeAsP", "space_group": "Cc", "property": "Raman spectrum", "method": {"name": "harmonic modes at Γ, from force constants, Born charges and Raman tensors by perturbation theory in r²SCAN, with Placzek's formula for a powder's areas at 532 nm and 300 K, off resonance", "program": "The DFT code, with our own scripts for the modes, their symmetries and their areas", "known_error": "In our tests on 40 insulators, half of 110 measured Raman lines were met within 1.4%, and nine in ten within 7%; the line of largest area was the one that is measured strongest in 8 of 10 crystals (whose spectra we took from memory), and no efficiency was set against a measured one."}, "notes": ["Strongest means of largest area. Widths aren't calculated, and a narrow line may stand taller.", "Only a few kinds of bond are examined in naming a mode's motion, so it may also stretch others.", "Stability away from Γ wasn't calculated.", "The remaining notes are on the crystal's structure and ground state.", "The gap in r²SCAN is typically 20 to 30% too narrow, by our tests."], "caution": "Some of these results are doubtful; see the notes after them.", "values": {"lines_allowed_by_symmetry": 21, "strongest_line_cm-1": 232, "strongest_line_percent_of_area": 27, "strongest_line_efficiency_1e-9_per_cm_per_sr": 4100, "total_efficiency_1e-9_per_cm_per_sr": 15000, "lines": [{"frequency_cm-1": 86, "symmetry": "A′", "area_percent_of_strongest": 2, "kinetic_energy_and_motion": "Zn 48%, As 29%, Ge 17%"}, {"frequency_cm-1": 86, "symmetry": "A″", "area_percent_of_strongest": 7, "kinetic_energy_and_motion": "Zn 49%, As 30%"}, {"frequency_cm-1": 113, "symmetry": "A′", "area_percent_of_strongest": 7, "kinetic_energy_and_motion": "Zn 52%, Ge 28%"}, {"frequency_cm-1": 115, "symmetry": "A″", "area_percent_of_strongest": 8, "kinetic_energy_and_motion": "Zn 58%, Ge 23%"}, {"frequency_cm-1": 126, "symmetry": "A″", "area_percent_of_strongest": 34, "kinetic_energy_and_motion": "Ge 39%, As 29%, Zn 24%"}, {"frequency_cm-1": 128, "symmetry": "A′", "area_percent_of_strongest": 26, "kinetic_energy_and_motion": "Ge 49%, Zn 21%, As 17%"}, {"frequency_cm-1": 192, "symmetry": "A′", "area_percent_of_strongest": 8, "kinetic_energy_and_motion": "Zn 63%, Ge 25%"}, {"frequency_cm-1": 192, "symmetry": "A″", "area_percent_of_strongest": 9, "kinetic_energy_and_motion": "Zn 63%, Ge 28%"}, {"frequency_cm-1": 221, "symmetry": "A″", "area_percent_of_strongest": "<1", "kinetic_energy_and_motion": "As 71%, Zn 23%"}, {"frequency_cm-1": 232, "symmetry": "A′", "area_percent_of_strongest": 100, "kinetic_energy_and_motion": "As 59%, Ge 25%"}, {"frequency_cm-1": 234, "symmetry": "A″", "area_percent_of_strongest": 5, "kinetic_energy_and_motion": "Ge 55%, Zn 37%"}, {"frequency_cm-1": 237, "symmetry": "A′", "area_percent_of_strongest": 14, "kinetic_energy_and_motion": "As 58%, Zn 33%"}, {"frequency_cm-1": 243, "symmetry": "A″", "area_percent_of_strongest": 2, "kinetic_energy_and_motion": "As 64%, Ge 26%"}, {"frequency_cm-1": 267, "symmetry": "A″", "area_percent_of_strongest": 7, "kinetic_energy_and_motion": "Ge 50%, As 47%"}, {"frequency_cm-1": 272, "symmetry": "A′", "area_percent_of_strongest": 37, "kinetic_energy_and_motion": "As 52%, Ge 47%"}, {"frequency_cm-1": 325, "symmetry": "A″", "area_percent_of_strongest": 2, "kinetic_energy_and_motion": "P 85%; stretches Zn–P"}, {"frequency_cm-1": 335, "symmetry": "A′", "area_percent_of_strongest": 19, "kinetic_energy_and_motion": "P 78%, Zn 18%; stretches Zn–P"}, {"frequency_cm-1": 341, "symmetry": "A′", "area_percent_of_strongest": 25, "kinetic_energy_and_motion": "P 76%, Ge 18%; stretches Ge–P and Zn–P"}, {"frequency_cm-1": 358, "symmetry": "A″", "area_percent_of_strongest": 24, "kinetic_energy_and_motion": "P 86%; stretches Ge–P"}, {"frequency_cm-1": 366, "symmetry": "A″", "area_percent_of_strongest": 10, "kinetic_energy_and_motion": "P 78%, Ge 17%; stretches Ge–P and Zn–P"}, {"frequency_cm-1": 375, "symmetry": "A′", "area_percent_of_strongest": 19, "kinetic_energy_and_motion": "P 77%, Ge 22%; stretches Ge–P"}], "optical_modes_by_where_symmetry_allows_them": {"Raman and infrared": "10A′ + 11A″"}, "mean_electronic_permittivity": 11.81}, "structure": {"cell": {"a": 7.87, "b": 7.863, "c": 6.72, "beta": 125.5}, "sites": [["Zn", "4a", 0, 0.1345, 0], ["Ge", "4a", 0.0136, 0.3798, 0.5001], ["As", "4a", 0.1341, 0.1245, 0.7501], ["P", "4a", 0.1317, 0.3781, 0.2505]], "relaxed_in": "r²SCAN", "starting_structure": "a calculated one from the Open Quantum Materials Database"}, "ground_state": {"method": "r²SCAN", "program": "dft", "energy_above_hull_meV_per_atom": 3, "magnetic_order": "none"}, "notes_on_the_results": {"notes": ["In the vibration at 232 cm⁻¹, with the largest move of an atom taken as 0.1 Å, the first-order changes of length include +0.03 to +0.05 Å for Zn–P (2.36 Å long), −0.10 to −0.09 Å for Ge–As (2.43 Å long) and 0.00 to +0.11 Å for Zn–As (2.45 Å long).", "With a least direct gap of only 1.21 eV in r²SCAN, the Raman strengths are rough, and in our test a gap of 1.2 eV gave ZnO the wrong strongest line. They grow fast as a gap narrows, so any error in the gap shows in them, and a laser of 2.33 eV that is near the real gap, or above it, gives other strengths, by resonance.", "Polar modes are given at their transverse frequencies, with only the Raman area that is scattered within about 15 cm⁻¹ of those. Their longitudinal and oblique waves scatter at other frequencies, up to 385 cm⁻¹, and are left out of the lines, the total and the shares."]}, "run_times": {"this_property": ["r²SCAN DFPT Γ-point phonons, permittivity and Born charges with their ground state (8 atoms, 128 k-points, 432-point k-mesh for the density and further k-points of its own for the field's response): 1.7 min on 16 vCPUs (AMD EPYC).", "r²SCAN DFPT Raman tensors and χ⁽²⁾ with their ground state (8 atoms, 4×4×4 k-mesh, 800-point k-mesh for the density and further k-points of its own for the field's response): 8.3 min on 16 vCPUs (AMD EPYC).", "Together these used 2.7 vCPU-hours."]}}